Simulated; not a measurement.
{"formula": "Ca3C3Se", "space_group": "Cmmm", "property": "spin–orbit splittings at the band edges", "method": {"name": "r²SCAN with spin–orbit coupling", "program": "dft", "known_error": "In our tests on 11 semiconductors with no atom heavier than tellurium, r²SCAN's split-off energies were typically 5% under the measured ones (in Carrier and Wei, arXiv:cond-mat/0403409), while its gaps are usually too narrow, and its spin splittings have had only one test against measurement (Sakano et al., arXiv:1205.3005)."}, "notes": ["The bands, and so the gap, were made self-consistent with spin–orbit coupling, with no atom moved.", "The crystal has an inversion, which with time reversal keeps every level twofold, so no band's spins are split.", "Coordinates of k are in the reciprocal axes of the conventional cell."], "caution": "The crystal's structure or ground state is in some doubt; see the notes after the results.", "values": {"r²SCAN_gap_without_the_coupling_eV": 0.55, "r²SCAN_gap_with_the_coupling_eV": 0.55, "valence_top_at": "zone-boundary point k = (0, 1, 0.5)", "conduction_bottom_at": "zone-boundary point k = (0, 0, 0.5)", "valence_spin_splitting_meV": 0, "valence_spin_splitting_coefficient_α_eV_Å": 0, "conduction_spin_splitting_meV": 0, "conduction_spin_splitting_coefficient_α_eV_Å": 0}, "structure": {"cell": {"a": 5.548, "b": 10.838, "c": 4.898}, "sites": [["Ca", "2a", 0, 0, 0], ["Ca", "4j", 0, 0.343, 0.5], ["C", "2d", 0, 0, 0.5], ["C", "4j", 0, 0.1222, 0.5], ["Se", "2b", 0.5, 0, 0]], "relaxed_in": "r²SCAN", "starting_structure": "a calculated one from the Open Quantum Materials Database"}, "ground_state": {"method": "r²SCAN", "program": "dft", "energy_above_hull_meV_per_atom": 132, "magnetic_order": "none"}, "notes_on_the_results": {"notes": ["Without the coupling, neither edge is a threefold level that lies clear of the other bands, so no split-off energy is given.", "The remaining notes are on the crystal's structure and ground state.", "Another structure of this formula, one from OQMD in space group P-6m2, lies 38 meV per atom below the crystal.", "At its size, the gap in r²SCAN is typically 20 to 40% too narrow, by our tests, and can be under half the real one."]}, "run_times": {"this_property": ["r²SCAN+SOC single point with band energies (7 atoms, 96 k-points, with a search for the band edges over many further k-points): 16 s on 16 vCPUs (Intel Xeon)."]}}